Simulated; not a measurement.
{"material": "amorphous LaScO₃ on 4H-SiC", "family": "amorphous insulators on GaN and silicon carbide", "design": {"channel": "4H-SiC", "host": "La", "guest": "Sc", "share": 0.5, "nitrogen": 0}, "what": "band alignment of amorphous LaScO₃ on 4H-SiC(0001)", "method": "The line-up is the mean of 10 stacks in r²SCAN, and the insulator's edges are the median of 6 vibrating cells in dielectric-dependent PBE0. All were quenched with the learned potential PET-MAD. The channel's edges are HSE06's, with spin–orbit coupling. The code is our DFT code, but for the channel's lattice and spin–orbit shift and the permittivity, which are VASP's. The interfaces are abrupt, with no interlayer. A stack has a gap if r²SCAN gives it over 0.3 eV at its one k-point. The others are averaged in, and the barriers are unsound if they are the majority. The optical permittivity is from r²SCAN in VASP.", "check_against_measurements": {"summary": "Barriers for holes were compared with 18 photoemission values from three groups, mostly of simple oxides on GaN. A change of insulator within one group's values was 0.63 eV off, against 1.03 eV for predicting no change, but among the metal oxides alone it was hardly better than predicting no change. Barriers for electrons failed the same check (1.6 eV off, no better than no change), and oxynitrides, the interface's own dipole and the other properties are unchecked.", "properties": {"barrier for holes": {"bar": "missed, with an error in a change of 0.63 eV, where 0.5 was allowed and predicting no change gives 1.03", "least_change_taken_as_resolved": "0.65 eV"}}, "failed": {"barrier for electrons": "an error in a change of 1.63 eV, against a bar of 0.50 and 1.60 for predicting no change"}}, "known_limit": "Against 12 measured cases on GaN and SiC, ten of this method's conduction edges were within about 0.8 eV, as often high as low. MgO's was about 3 eV too low, and that of an oxide of Al and Ti 1.5 eV too high. So a change in the barrier for electrons between insulators was no better than predicting none.", "caveats": ["By our own rule, a cell is partly crystallised if its cations' strongest Bragg peak is over half a perfect crystal's. Glassy ones have 0.15 to 0.4 of it, and some lie between.", "The hybrid's gaps of these glasses can miss those of real films by about 2 eV either way. Silica's is 9.9 eV against a measured 8.9 (Afanas'ev and Stesmans, 2000), and MgO's barriers on GaN are 2.3 eV for holes and 0.1 for electrons, against a measured 1.2 and 2.8 (Supardan and colleagues, 2019)."], "percent_of_stacks_with_a_gap": 100.0, "channel_gap_ev": 3.137, "values": {"electron_barrier_ev": 0.03, "hole_barrier_ev": 2.288, "insulator_gap_ev": 5.455, "density_g_cm3": 5.05, "optical_permittivity": 4.164}, "standard_errors_of_sampling": {"electron_barrier_ev": 0.145, "hole_barrier_ev": 0.13, "insulator_gap_ev": 0.055, "density_g_cm3": 0.057, "optical_permittivity": 0.042}, "partly_crystallised_but_counted_with_the_rest": {"stacks": "0 of 10", "cells_of_the_glass": "0 of 6"}, "definitions": "The barrier for holes is the channel's valence edge less the insulator's, and that for electrons is the insulator's conduction edge less the channel's. By our own rule, the glass's valence edge passes over one filled level for every 20 anions, which in oxides usually puts it 0.2 to 0.7 eV under the highest, and with nitrogen can put it further. Its conduction edge passes over up to as many empty levels that are spread over fewer than ten atoms.", "run_times": ["r²SCAN and HSE06 on the channel's crystal in our DFT code (8 atoms): 8 s on 16 vCPUs (Intel Xeon).", "melt, quench and vibrations of the glass with PET-MAD, 6 runs (100 atoms): 2,043 to 2,118 s each on 4 vCPUs (AMD EPYC).", "r²SCAN relaxation of the glass in our DFT code, 6 runs (100 atoms): 109 to 695 s each on 16 vCPUs (AMD EPYC, Intel Xeon).", "levels of the glass in our DFT code, once with HSE06 and twice with dielectric-dependent PBE0, 6 runs (100 atoms): 292 to 590 s each on 16 vCPUs (AMD EPYC, Intel Xeon).", "melt and quench of the insulator on the channel with PET-MAD, 10 runs (270 atoms): 639 to 3,447 s each on 16 vCPUs (AMD EPYC, Intel Xeon).", "r²SCAN relaxation of the stack in our DFT code, 10 runs (366 atoms): 250 to 533 s each on 16 vCPUs (AMD EPYC, Intel Xeon)."]}